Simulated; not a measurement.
{"step": "Ir(MeCp)(chd)* + O* → Ir(cyclo[C(CH2)CHCHCHCH])(chd)* + OH*", "covered_by": "O*, 12 in the cell, or 7.4 a nm²", "abbreviations": {"MeCp": "methylcyclopentadienyl, C6H7", "chd": "1,3-cyclohexadiene, C6H8"}, "face": "Ir(111)", "about": "Part of a network of reactions for the thermal atomic layer deposition of Ir on itself. The slab was cut from the crystal at rev-vdW-DF2's lattice (a = 3.859 Å), and is 11.1 Å thick, with its lowest 67% of atoms held. In rev-vdW-DF2's tests of this slab with Cl, CO and an adatom, a finer k-mesh than the energies' moved an energy of adsorption by up to 0.02 eV (1.0%), a wider cell (where the site was the same) by 0.05 eV (2.3%), and more held layers by 0.06 eV (2.9%), where the percentages are of those energies' mean size.", "method": "Plane-wave PAW DFT in our DFT code. rev-vdW-DF2 made the structures and vibrations, from starts that learned potentials proposed, and r²SCAN+rVV10, optB88-vdW and RPBE are single points on those structures. optB88-vdW is close kin to rev-vdW-DF2, so their agreement shows little. RPBE has no dispersion, so it binds large fragments too weakly, to the slab and to each other. A star marks what is adsorbed. Energies are electronic, with no zero-point energy unless they say so. PET-MAD ran with D3 dispersion. The slab is Ir150, with its lowest 100 atoms held, in a cell of 1.61 nm² by 32.5 Å, with a dipole correction. Its k-mesh is 2×2 shifted for structures and 3×3 shifted for energies, which are extrapolated from a Gaussian smearing of 0.2 eV. Each energy had a search for lower electronic states. rev-vdW-DF2's also tested for a magnet, and the other methods have spin only where it found one. In a bond or a structure the slab's atoms are marked (s) and the layer's (l), and z is from the slab's highest atom under the layer alone. Atoms count as bonded within 1.22 times the sum of their covalent radii plus 0.1 Å, and hollows of different stacking aren't told apart. Wavenumbers are with the slab held still, so by the reduced mass the stretch of a bond to one of its atoms is too low, by up to about half where that atom is much the lighter. The layer is held still too, so the stretch of a heavy atom's bond to one of its light atoms can be several times too low. The layer's copies are spectators, and whatever the equation names is added to them. Every structure has that same count, which stay whole on the slab but are arranged anew, and its energy is taken against the layer alone, as its own search arranged it, which needn't be the lowest way. What is added can squeeze the spectators into the rest of a small cell, which can cost more than on a wide face at this coverage. Only a metal atom that is added, bare or in a complex, may bond to spectators, and not if one of its ligands is their like. Any other bond to one counts as another species, and so as another step. Whether such a layer would form, or last at a process's temperature, isn't tested here. Each reactant and product is at its lowest found, in a cell of its own with the whole layer. But Ir(MeCp)(chd)* was sought by landing the free molecule, so a lower form may lie behind a barrier. A path may pass through such a form, and the values still count from the given one.", "the_layer_alone_in_rev-vdW-DF2": {"copies_by_their_bonds": {"O to 3 Ir": 12}}, "search": "The learned potential PET-MAD began 18 scans and 40 guesses with the bonds half made, tried tops in 80 further arrangements of the spectators, and refined the lowest. DFT tried 3 of its lowest paths, and a lower one may exist. Moves between sites, of the spectators too, are taken to be faster than the step.", "known_errors": ["Against 15 barriers of small molecules on Ru, Rh, Ir and NiAl, derived from measurements (three are those of functionals that match molecular beams, one of them RPBE), the mean absolute error was 0.41 eV (46% of the mean size) in rev-vdW-DF2, 0.50 (55%) in r²SCAN+rVV10, 0.35 (39%) in optB88-vdW and 0.16 (18%) in RPBE. On average rev-vdW-DF2 put the 7 from the gas 0.56 eV (77%) too low, the 5 splittings on the surface 0.29 eV (31%) too low and the 3 recombinations 0.28 eV (22%) too high. In rev-vdW-DF2, 29 differences between them of over 0.2 eV (0.87 on average) were 58% off, and 86% had the right sign. So rev-vdW-DF2 missed our pass mark (0.2 eV and 25%, with differences under 50% off and 85% right in sign). RPBE met it. Trends between faces are barely tested. No measured case had a halogen, a precursor or a large ligand, or was on Mo or a silicide.", "In all 26 whole reactions that were checked against tabulated enthalpies (of metal halides, carbonyls and RuO₄), all four methods put the way from the gaseous precursor to the film too far uphill, by a mean 1.6 to 1.9 eV a molecule (47% to 57% of the mean size). Their spread doesn't show this error, and how it's shared among the steps is unknown.", "That check is of clean faces. Among spectators only two values were checked, water's binding among O on Ru and CO's barrier to burning among O on Rh (with 0.44 of a layer, against the measured 0.5), and the mean absolute error was 0.18 eV (20% of the mean size) in rev-vdW-DF2, 0.33 (37%) in r²SCAN+rVV10, 0.18 (21%) in optB88-vdW and 0.27 (30%) in RPBE. These are too few for a pass.", "A lower arrangement may exist. A fragment that is no step's reactant has seldom had such a start.", "Of 161 random states and tops on covered faces, a search twice as long from another seed found one lower by over 0.1 eV for 29 (18%), by 1.12 eV at most, and only a higher one for 25. It found one for 1 of the 2 that had none.", "In 14 random cases with no spin in the narrower cells, VASP's r²SCAN+rVV10 gave the saddles' heights over their two ends within 0.008 eV of this program's on average (1.0% of their mean size), and 0.04 eV at worst."], "outcome": "The top is a saddle that was converged on DFT's forces, with a negative curvature along its mode. DFT relaxations from its two sides gave the structures before and after it. Those could stop at 0.05 eV/Å, so either may be a shelf and no true minimum.", "top_above_the_reactants_eV": {"covered": {"rev-vdW-DF2": 1.13, "r²SCAN+rVV10": 1.29, "optB88-vdW": 1.06, "RPBE": 0.86, "range": "0.43 eV, 40% of their mean size (0.23 eV without RPBE)"}, "clean": {"rev-vdW-DF2": 0.97, "r²SCAN+rVV10": 1.07, "optB88-vdW": 1.07, "RPBE": 1.07}}, "rise_of_the_top_from_the_clean_face_eV": {"rev-vdW-DF2": 0.93, "r²SCAN+rVV10": 1.07, "optB88-vdW": 0.73, "RPBE": 0.58, "range": "0.49 eV, 59% of their mean size (0.34 eV without RPBE)", "signs": "agree"}, "rates": {"about": "By transition-state theory, at kT/h over the highest in free energy of the top and the two sides, with no tunnelling, diffusion or count of equivalent paths. Where two fragments meet, a constant is per site, and is to be multiplied by both coverages. The adsorbate's atoms vibrate harmonically on a rigid slab, with imaginary modes and those under 50 cm⁻¹ raised to that, which understates the entropy of what is loosely bound. They leave out the layer's own vibrations and the entropy of its arrangements. The products apart have no energy here, so no rise to them is counted.", "°C": [200, 300, 400], "forward": {"rev-vdW-DF2_zero_point_change_to_the_top_eV": -0.14, "rev-vdW-DF2_prefactor_over_the_top_at_300_°C_per_s": "1.8e+13", "log10_rate_constant_per_s": {"rev-vdW-DF2": [2.7, 4.6, 5.9], "r²SCAN+rVV10": [0.9, 3.1, 4.7], "optB88-vdW": [3.4, 5.2, 6.4], "RPBE": [5.5, 6.9, 7.9], "range": [4.6, 3.8, 3.2], "range_without_RPBE": [2.5, 2.1, 1.7]}}}, "in_rev-vdW-DF2": {"apart": {"Ir(MeCp)(chd)*": "C to 1 Ir", "O*": "O to 3 Ir"}, "along_the_path": {"before": {"eV_against_the_top_on_the_structures_mesh": -1.12, "parting_C2–H5_Å": 1.1, "forming_H5–O29_Å": 2.66, "bonded": "C to 1 Ir; O to 3 Ir"}, "top": {"eV_against_the_top_on_the_structures_mesh": 0.0, "parting_C2–H5_Å": 1.39, "forming_H5–O29_Å": 1.21, "bonded": "O to 2 Ir"}, "after": {"eV_against_the_top_on_the_structures_mesh": -0.31, "parting_C2–H5_Å": 2.26, "forming_H5–O29_Å": 0.99, "bonded": "O to 2 Ir"}}, "at_the_top": {"bonds_to_the_slab_Å": {"O29–Ir(s)": [2.06, 2.11]}, "own_bonds_Å": {"C2–H5": 1.39, "Ir1–C6": 2.33, "C2–C6": 1.42, "Ir1–C7": 2.27, "C6–C7": 1.45, "Ir1–C9": 2.2, "C7–C9": 1.42, "Ir1–C11": 2.2, "C9–C11": 1.45, "Ir1–C13": 2.21, "C6–C13": 1.45, "C11–C13": 1.43, "Ir1–C15": 2.15, "Ir1–C17": 2.1, "C15–C17": 1.44, "Ir1–C19": 2.19, "C17–C19": 1.43, "C19–C21": 1.51, "C21–C24": 1.54, "Ir1–C27": 2.19, "C15–C27": 1.43, "C24–C27": 1.52, "H5–O29": 1.21}, "bader_charge_e": 0.03, "bader_charges_e": {"Ir1": 0.52, "C2": -0.12, "C6": -0.03, "C7": -0.09, "C9": -0.08, "C11": -0.09, "C13": -0.11, "C15": -0.08, "C17": -0.11, "C19": -0.06, "C21": 0.06, "C24": 0.06, "C27": -0.08, "O29": -0.83}, "work_function_eV": {"the_layer_alone": 6.26, "with_it": 4.57}, "wavenumbers_cm-1": "1270i 21 28 34 39 55 65 81 108 124 139 182 218 273 302 328 340 356 361 387 434 451 518 551 558 583 606 617 621 649 779 802 804 811 819 836 838 858 874 884 892 909 926 955 975 984 996 1003 1018 1026 1031 1042 1101 1122 1163 1197 1209 1222 1223 1249 1271 1289 1308 1314 1340 1382 1391 1398 1399 1413 1438 1446 1485 2896 2911 2923 2963 2983 3002 3053 3062 3084 3095 3129 3137 3147 3157", "to_the_nearest_spectators_Å": ["H8–O(l) 2.52", "H18–O(l) 2.63", "H16–O(l) 2.84"], "structure_Å": "Ir1 0.00 0.00 4.61; C2 0.00 -3.11 3.42; H3 -0.91 -3.68 3.62; H4 0.75 -3.65 2.82; H5 -0.38 -2.25 2.40; C6 0.51 -2.27 4.45; C7 1.71 -1.47 4.38; H8 2.39 -1.46 3.53; C9 1.84 -0.72 5.58; H10 2.66 -0.06 5.83; C11 0.70 -1.02 6.43; H12 0.54 -0.65 7.44; C13 -0.15 -1.91 5.70; H14 -1.08 -2.33 6.06; C15 -1.59 0.96 3.54; H16 -2.22 0.36 2.88; C17 -0.30 1.44 3.10; H18 0.08 1.21 2.10; C19 0.49 2.07 4.11; H20 1.53 2.27 3.85; C21 -0.16 3.02 5.09; H22 0.54 3.23 5.92; H23 -0.33 3.98 4.58; C24 -1.48 2.44 5.63; H25 -1.42 2.25 6.71; H26 -2.32 3.15 5.49; C27 -1.84 1.14 4.93; H28 -2.70 0.60 5.34; O29 -0.53 -1.39 1.56; Ir(s) -1.75 -1.50 -0.09; Ir(s) 0.87 -1.46 -0.01; O(l) 2.29 -2.37 1.19; O(l) 2.30 2.34 1.27; O(l) -4.53 0.10 1.25"}}, "notes": ["Some of the clean face's values are from a cell of another width."], "doubts": ["Some of these results are doubtful; see the notes after them."], "notes_on_the_results": {"doubts": ["In rev-vdW-DF2 2 of 4 starts of Ir(MeCp)(chd)* didn't stay as they were. The lowest of those became IrH(cyclo[CCHCH2CH2CHCH])(MeCp)*, 0.31 eV below the given state, which may be short-lived."]}, "run_times": ["a search for a fragment's layers with the learned potential PET-MAD (179 atoms): 2,130 s on 16 vCPUs (AMD EPYC).", "anneals by molecular dynamics, and relaxations with a learned potential, and not DFT (162 atoms): 146 s on one shared H100.", "relaxations with a learned potential, and not DFT (162 atoms): 1 s on one shared H100.", "rev-vdW-DF2 relaxation of a slab in our DFT code, 4 runs (162 atoms): 179 to 242 s each on 16 vCPUs (AMD EPYC).", "a run of our DFT code that needed more memory, 3 runs (162 to 191 atoms): 199 to 775 s each on 16 vCPUs (AMD EPYC, Intel Xeon).", "rev-vdW-DF2 single point on a slab in our DFT code, with a search for lower electronic states, 3 runs (162 to 191 atoms): 723 to 1,692 s each on 32 vCPUs (AMD EPYC, Intel Xeon).", "a search for a fragment's poses with the learned potential PET-MAD (178 atoms): 1,003 s on 16 vCPUs (AMD EPYC).", "a search for a step's saddles with the learned potential PET-MAD, 2 runs (179 to 191 atoms): 2,932 to 5,070 s each on 16 vCPUs (AMD EPYC).", "a search for a fragment's poses among spectators with the learned potential PET-MAD (190 atoms): 1,055 s on 16 vCPUs (Intel Xeon).", "rev-vdW-DF2 search for a saddle and its ends in our DFT code, with the learned potential PET-MAD choosing the steps (191 atoms): 7,378 s on 16 vCPUs (Intel Xeon).", "r²SCAN+rVV10 single point on a slab in our DFT code, with a search for lower electronic states, 2 runs (162 to 191 atoms): 968 to 1,771 s each on 16 vCPUs (AMD EPYC, Intel Xeon).", "optB88-vdW single point on a slab in our DFT code, with a search for lower electronic states, 2 runs (162 to 191 atoms): 251 to 267 s each on 16 vCPUs (AMD EPYC).", "RPBE single point on a slab in our DFT code, with a search for lower electronic states, 2 runs (162 to 191 atoms): 201 to 264 s each on 16 vCPUs (AMD EPYC).", "rev-vdW-DF2 single point on a slab in our DFT code, with a search for lower electronic states (162 atoms): 91 s on 16 vCPUs (AMD EPYC).", "rev-vdW-DF2 force constants of an adsorbate by finite differences in our DFT code, 5 runs (191 atoms): 1,705 to 4,593 s each on 16 vCPUs (AMD EPYC, Intel Xeon)."]}